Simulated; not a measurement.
{"series": "Capture at the (+3/+2) level of defects on a site of Hf in monoclinic HfO₂", "what_changes": "the atom that is put in", "about": "These values are gathered from the members' own records, and the series may have further members that aren't given here. A pair of members is compared in the methods that have both. The methods disagree on it if two put it in opposite orders, each by more than any stated margin, and it's otherwise too close to tell if one is within that margin. Signs are counted likewise. A percentage is null where the mean size is within the margin. Agreement between methods doesn't show that they're right.", "quantities": [{"quantity": "the level above the valence band, in eV", "methods_and_checks": ["DFT, in supercells of 120 to 224 sites, with the screened hybrid HSE06, r²SCAN with 1/ε∞ of exact exchange (DD-r²SCAN), the middle-range hybrid HISS and plain r²SCAN. Each has its own band edges and its own curves, along the line between the two charges' minima. A small v is a vacancy. HSE06's levels passed their lab check, missing 55 measured ones, mostly in Si, Ge and GaN, by 0.13 eV on average (10% of the gap), while HISS's and r²SCAN's failed it. HSE06's differences within a host missed by 0.14 eV, nearly their own mean size, its only three in oxides were about 0.4 eV too shallow, and no gate oxide or silicon nitride was checked."], "members": [{"member": "Tc_Hf", "note": "Its own record has further notes.", "HSE06": 0.42, "DD-r²SCAN": 0.68, "HISS": 0.51, "r²SCAN": 0.04}, {"member": "Re_Hf", "HSE06": 1.21, "DD-r²SCAN": 1.5, "HISS": 1.42, "r²SCAN": 0.72}, {"member": "Os_Hf", "note": "Its own record has further notes.", "HSE06": 0.45, "DD-r²SCAN": 0.69, "HISS": 0.59, "r²SCAN": 0.01}], "agreement": {"margin": 0.03, "all methods": {"on_each_member's_sign": {"agree": 2, "disagree": 0, "too_close_to_tell": 1}, "on_each_pair's_order": {"agree": 2, "disagree": 0, "too_close_to_tell": 1}}, "DD-r²SCAN against HSE06": {"on_each_member's_sign": {"agree": 3, "disagree": 0}, "on_each_pair's_order": {"agree": 2, "disagree": 0, "too_close_to_tell": 1}, "mean_difference": 0.263, "mean_absolute_difference_as_percent_of_the_mean_size": 38.0, "mean_absolute_difference_in_changes_between_members_as_percent_of_their_mean_size": 6.3}, "HISS against HSE06": {"on_each_member's_sign": {"agree": 3, "disagree": 0}, "on_each_pair's_order": {"agree": 2, "disagree": 0, "too_close_to_tell": 1}, "mean_difference": 0.147, "mean_absolute_difference_as_percent_of_the_mean_size": 21.2, "mean_absolute_difference_in_changes_between_members_as_percent_of_their_mean_size": 15.2}, "r²SCAN against HSE06": {"on_each_member's_sign": {"agree": 2, "disagree": 0, "too_close_to_tell": 1}, "on_each_pair's_order": {"agree": 2, "disagree": 0, "too_close_to_tell": 1}, "mean_difference": -0.437, "mean_absolute_difference_as_percent_of_the_mean_size": 63.0, "mean_absolute_difference_in_changes_between_members_as_percent_of_their_mean_size": 13.9}}}, {"quantity": "the mean of the two charges' relaxation energies, in eV", "methods_and_checks": ["DFT, in supercells of 120 to 224 sites, with the screened hybrid HSE06, r²SCAN with 1/ε∞ of exact exchange (DD-r²SCAN), the middle-range hybrid HISS and plain r²SCAN. Each has its own band edges and its own curves, along the line between the two charges' minima. A small v is a vacancy. These missed their lab check: 20 in HSE06, mostly in GaN, were too large by 0.17 eV on average (53% of their mean), as an offset and not a factor, though changes within a host were good to 28%."], "members": [{"member": "Tc_Hf", "note": "Its own record has further notes.", "HSE06": 0.87, "DD-r²SCAN": 0.9, "HISS": 0.98, "r²SCAN": 0.7}, {"member": "Re_Hf", "HSE06": 0.9, "DD-r²SCAN": 0.93, "HISS": 0.99, "r²SCAN": 0.79}, {"member": "Os_Hf", "note": "Its own record has further notes. r²SCAN's rests on an extended curve.", "HSE06": 0.85, "DD-r²SCAN": 0.88, "HISS": 0.95, "r²SCAN": 0.7}], "agreement": {"margin": 0.03, "all methods": {"on_each_member's_sign": {"agree": 3, "disagree": 0}, "on_each_pair's_order": {"agree": 1, "disagree": 0, "too_close_to_tell": 2}}, "DD-r²SCAN against HSE06": {"on_each_member's_sign": {"agree": 3, "disagree": 0}, "on_each_pair's_order": {"agree": 1, "disagree": 0, "too_close_to_tell": 2}, "mean_difference": 0.03, "mean_absolute_difference_as_percent_of_the_mean_size": 3.4, "mean_absolute_difference_in_changes_between_members_as_percent_of_their_mean_size": 0.0}, "HISS against HSE06": {"on_each_member's_sign": {"agree": 3, "disagree": 0}, "on_each_pair's_order": {"agree": 1, "disagree": 0, "too_close_to_tell": 2}, "mean_difference": 0.1, "mean_absolute_difference_as_percent_of_the_mean_size": 11.5, "mean_absolute_difference_in_changes_between_members_as_percent_of_their_mean_size": 40.0}, "r²SCAN against HSE06": {"on_each_member's_sign": {"agree": 3, "disagree": 0}, "on_each_pair's_order": {"agree": 1, "disagree": 0, "too_close_to_tell": 2}, "mean_difference": -0.143, "mean_absolute_difference_as_percent_of_the_mean_size": 16.4, "mean_absolute_difference_in_changes_between_members_as_percent_of_their_mean_size": 120.0}}}, {"quantity": "the classical barrier to capturing a hole, in eV, where the level is in the gap and the curves give one under 2.5", "methods_and_checks": ["DFT, in supercells of 120 to 224 sites, with the screened hybrid HSE06, r²SCAN with 1/ε∞ of exact exchange (DD-r²SCAN), the middle-range hybrid HISS and plain r²SCAN. Each has its own band edges and its own curves, along the line between the two charges' minima. A small v is a vacancy. These missed their lab check: half of 16 in HSE06 were 0.12 to 2.3 eV where the measured activation energy is under 0.09, so a high one doesn't show that the real capture is slow."], "members": [{"member": "Tc_Hf", "note": "Its own record has further notes.", "HSE06": 0.05, "DD-r²SCAN": 0.01, "HISS": 0.05}, {"member": "Re_Hf", "HSE06": 0.04, "HISS": 0.07, "r²SCAN": 0.0}, {"member": "Os_Hf", "note": "Its own record has further notes.", "HSE06": 0.04, "DD-r²SCAN": 0.01, "HISS": 0.03}]}]}